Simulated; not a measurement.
{"formula": "NaYPuBr6", "space_group": "P-31c", "property": "relaxed structure and formation energy", "method": {"name": "r²SCAN+rVV10", "program": "dft", "known_error": "On compounds of Pa to Cm in our tests, with or without rVV10, it missed over 50 measured formation enthalpies by 0.07 to 0.08 eV per atom and 147 volumes by 2.2% on average."}, "notes": ["A learned potential took the relaxation's first steps, and DFT finished it. No distortion of lower symmetry was looked for, except any that an order of spins or orbitals brings, so the crystal may be unstable against one.", "The values with spin–orbit coupling rest on a further run, with no atom moved and the spins started along c. All the others leave it out. With Pa to Cm we haven't tested the coupling's effect on the formation energy against measurement, and it can differ much between functionals and between programs.", "The hull is built from a list of measured and predicted phases of these elements, in the same method. Most of those were relaxed by a learned potential and then loosely by DFT, which in a few left the potential's cell as it was.", "In our tests the cohesive energies of 22 transition metals missed by 0.4 eV per atom on average, and a compound carries its elements' errors in proportion.", "In our tests the cohesive energies of Th to Cm missed by up to 1 eV per atom.", "The density takes Pu's mass number as 244.", "Our list of phases has no other structure of this formula, so none was compared.", "A partly filled 5f shell has several states in r²SCAN, and a calculation can end in one that is up to 0.1 eV per atom above the lowest, with another gap and another ranking of the magnetic orders.", "The moments on plutonium are the spins alone, without the orbital moment, which opposes the spin and is usually as large or larger. The real moments on plutonium, and their order, may be quite different, or they may vanish. With five 5f electrons plutonium's real moment is about 1 μB at most, and with six it is zero, so a larger spin here doesn't mean a larger real moment.", "Plutonium has no stable isotope, so this crystal is radioactive.", "Its two gaps alone don't show whether spin–orbit coupling has inverted the bands.", "With spin–orbit coupling a gap in r²SCAN+rVV10 is usually too narrow, unless the bands are inverted, so it needn't be nearer the real one than the gap without.", "r²SCAN+rVV10 can choose the wrong magnetic order, or give one to a crystal that really has none."], "caution": "Some of these results are doubtful; see the notes after them.", "values": {"formation_energy_eV_per_atom": -1.933, "energy_above_hull_meV_per_atom": 22, "cohesive_energy_eV_per_atom": 3.94, "band_gap_eV": 0.43, "gap_is_direct": true, "least_direct_gap_eV": 0.43, "density_g_per_cm3": 4.72, "volume_Å3_per_atom": 32.68, "magnetic_order": "ferromagnetic", "kind_of_order_is_decided_in_this_method": false, "net_moment_μB_per_formula_unit": 6.0, "formation_energy_with_spin_orbit_eV_per_atom": -1.895, "band_gap_with_spin_orbit_eV": 0.2, "dimensions_of_bonding": 3, "is_polar": false, "nearest_neighbours_Å": {"Y–Br": 2.8, "Na–Br": 2.96, "Pu–Br": 2.98}, "neighbours": {"Na": "6 Br at 2.96 Å [NaBr₆ octahedron, angles 86 to 94°]", "Y": "6 Br at 2.80 Å [YBr₆ octahedron]", "Pu": "6 Br at 2.98 Å [PuBr₆ octahedron, angles 83 to 93°]", "Br": "1 Y at 2.80 Å, 1 Na at 2.96 Å and 1 Pu at 2.98 Å"}, "lowest_mixture_of_other_formulas": [{"formula": "Pu3Br7", "space_group": "P6_3mc", "share_of_atoms": 0.37, "formation_energy_eV_per_atom": -1.907, "structure_is_from": "Alexandria"}, {"formula": "Y2Br5", "space_group": "P2_1/m", "share_of_atoms": 0.259, "formation_energy_eV_per_atom": -2.055, "structure_is_by_analogy": true}, {"formula": "NaBr", "space_group": "Fm-3m", "share_of_atoms": 0.222, "formation_energy_eV_per_atom": -1.8, "structure_is_from": "the Materials Project"}, {"formula": "YBr3", "space_group": "C2/m", "share_of_atoms": 0.148, "formation_energy_eV_per_atom": -2.13, "structure_is_from": "the Materials Project"}], "energy_above_that_mixture_meV_per_atom": 22}, "structure": {"cell": {"a": 7.294, "c": 12.767}, "sites": [["Na", "2b", 0, 0, 0], ["Y", "2c", "1/3", "2/3", 0.25], ["Pu", "2d", "2/3", "1/3", 0.25], ["Br", "12i", 0.0188, 0.3522, 0.1238]], "relaxed_in": "r²SCAN+rVV10", "before_relaxation": {"source": "a calculated one from the Alexandria database", "space_group": "P-31c", "cell": {"a": 7.342, "c": 13.481}, "sites": [["Na", "2b", 0, 0, 0], ["Y", "2c", "1/3", "2/3", 0.25], ["Pu", "2d", "2/3", "1/3", 0.25], ["Br", "12i", 0.0158, 0.354, 0.1286]]}}, "notes_on_the_results": {"notes": ["Through its 6 Br, Na shares corners with 6 Y and 6 Pu. Through its 6 Br, Y shares edges with 3 Pu, and corners with 6 Na. Through its 6 Br, Pu shares edges with 3 Y, and corners with 6 Na.", "The formation energy is relative to bcc Na, hcp Y (ferromagnetic in r²SCAN+rVV10, unlike the real metal; the moments lower that metal by about 40 meV per Y atom), distorted δ-Pu (not its usual form, antiferromagnetic in r²SCAN+rVV10, unlike the real metal) and solid Br₂.", "The magnetic order is undecided, since the lowest states are too close to rank with confidence.", "The band gap is direct, at M. Both edges of the gap belong to the majority spin. The valence bands are as high at Γ, to within 0.01 eV. r²SCAN puts the filled 5f levels of plutonium too high and the empty ones too low, so the real gap may be much wider than r²SCAN's, as it was by 1.5 to 2 eV in our tests of three dioxides."]}, "run_times": {"relaxation_and_ground_state": ["The learned potential PET-OMat, first guess at the structure, which DFT may not use (18 atoms): 7 s on 4 vCPUs (Intel Xeon).", "r²SCAN+rVV10 single point, 12 runs (spin-polarised): from 11 s (18 atoms, 48 k-points, light settings) to 2.5 min (36 atoms, 32 k-points, light settings) on 16 vCPUs, summing to 9.4 min.", "r²SCAN+rVV10 relaxation (18 atoms, 48 k-points, spin-polarised, 5 steps): 59 s on 16 vCPUs (AMD EPYC).", "r²SCAN+rVV10 single point with band energies, 3 runs (18 atoms, spin-polarised): from 19 s (32 k-points, bands at 10 k-points) to 89 s (100 k-points, bands at 52 k-points) on 16 vCPUs, summing to 2.8 min.", "r²SCAN+rVV10+SOC single point with band energies, 2 runs (18 atoms, 32 k-points): 5.7 min (bands at 10 k-points) and 13 min (with a search for the band edges over many further k-points) on 16 vCPUs (Intel Xeon).", "Together these used 8.6 vCPU-hours."]}}